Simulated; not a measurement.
{"material": "amorphous SiO₂/largely crystalline HfO₂ with an oxide layer of 75% Ba and 25% Pb", "family": "dipole layers between amorphous silica and largely crystalline hafnia", "design": {"dopant": "Pb", "codopant": "Ba", "share": 75}, "added_cations_1e14_per_cm2": {"Ba": 5.44, "Pb": 1.81}, "method": "Learned potentials made this structure. NEP89 quenched the two films, and PET-MAD relaxed them, and then, with every mass set to 25 u, melted the middle of the stack at 5000 K, held it at 3200 K for 4.5 ps, cooled it to 1400 K in 9 ps and then to 100 K, and relaxed it. r²SCAN at 500 eV (PAW, Γ point, dipole correction) then relaxed it for up to 12 steps, towards 0.12 eV/Å. Atoms tagged 0 stayed where the potentials put them, and those tagged 2 moved as one body. The undoped stacks' and crystalline oxides' values were calculated beforehand in the DFT code, with the same PAW files. A threshold shift is the vacuum step of a blank, which is the same stack with a layer of HfO₂, less this stack's.", "check_against_measurements": "This method missed its check: for six elements, differences between mean shifts were 0.32 V off, where 0.25 was allowed and predicting no change gives 0.44. That supports a large change's direction, and not its size. The other quantities are unchecked. No measured shift was compared for Ba. No measured shift was compared for Pb.", "limits": "There is no silicon channel, gate metal or fixed charge, and the layer was put at the interface by hand. The potentials have no explicit long-range electrostatics. PET-MAD's energies favour large dipoles more than r²SCAN's do, so it probably exaggerates differences between layers. The slab's free faces can set its gap. The melt's height is fixed by an assumed volume for each oxide, which the added thickness mostly repeats.", "note": "This is one small glass. Its step scatters from glass to glass by 0.6 to 1.2 V, depending on the layer, so only the mean of many is a prediction. A state's shares are as the DFT code divides it among the atoms, and another division would give other shares.", "zero_of_the_shifts": "The blank only adds HfO₂ to HfO₂, which should shift nothing, yet its vacuum step lies 0.26 ± 0.05 V from that of the stack with no layer, for an unknown cause. So the zero of these shifts is unsure by about that much, and those from the blank were mostly more negative than the measured ones.", "threshold_shift_of_all_cells_V": {"mean": -1.368, "standard_error": 0.085, "cells": 128, "mean_from_the_stack_with_no_layer": -1.103}, "r2SCAN": {"vacuum_step_hafnia_less_silica_eV": 0.055, "slab_gap_eV": 3.633, "highest_filled_state_shares": {"O": 0.87, "Si": 0.02, "Hf": 0.01, "Ba": 0.01, "Pb": 0.08}, "lowest_empty_state_shares": {"O": 0.68, "Si": 0.19, "Hf": 0.0, "Ba": 0.1, "Pb": 0.02}, "threshold_shift_V": -0.829, "largest_force_left_eV_per_angstrom": 0.072, "dopants": {"Ba": {"effective_coordination_number": 5.1, "oxygen_bond_angstrom": 2.681, "share_of_its_oxygens_on_Si": 0.65, "share_of_its_oxygens_on_Hf": 0.39}, "Pb": {"effective_coordination_number": 3.1, "oxygen_bond_angstrom": 2.317, "share_of_its_oxygens_on_Si": 0.5, "share_of_its_oxygens_on_Hf": 0.5}}, "Si_O_Si_bridges": 42, "oxygens_on_one_Si": 12, "O_O_bonds": 0}, "structure_from_the_learned_potentials": {"cell_angstrom": [10.5, 10.5, 30.0], "elements": "O O O O O O Si O O O O Si O Si O O O O O O Si Si O O O Si O O Si Si O O Si O O O Si Si O O O Si O Si O Si O O O O O Si Si Si O O Si Si O Si O Si O Si O O O Si O O O Si O O O Hf O O O Hf Hf Hf O O O Hf Hf O O O O O O O O O O O Hf O O Hf O Hf O Hf O O Hf Hf O O Hf O O Hf Hf Hf O O O O O Hf Hf Hf O O O O O O Hf O O O Hf Hf O O Hf Hf O O Ba O Pb O Ba O O Ba Pb O O O Ba Ba O Ba", "tags": "1000110101101101010001000110101111010011010010111001100011011011001000101211222212112122121222211111122121122121211221122221211112122112111222121111111111111111", "positions_angstrom": [[8.897, 4.063, 14.612], [0.661, 9.747, 8.304], [6.392, 0.08, 6.039], [7.056, 6.276, 7.929], [7.915, 0.004, 10.52], [6.629, 4.405, 9.85], [3.548, 4.322, 8.551], [0.855, 2.89, 12.2], [1.014, 5.761, 5.681], [1.823, 9.123, 10.63], [3.192, 6.184, 14.427], [2.032, 4.522, 5.98], [4.091, 6.676, 11.951], [6.69, 9.54, 10.125], [0.21, 8.219, 6.186], [1.575, 0.532, 12.897], [8.786, 9.761, 7.029], [3.682, 5.359, 9.787], [6.623, 9.384, 8.453], [3.448, 2.837, 9.198], [7.683, 5.137, 8.86], [6.116, 10.357, 16.276], [4.848, 4.446, 7.581], [6.923, 8.059, 6.104], [3.56, 4.6, 5.328], [10.33, 5.98, 9.626], [4.975, 4.123, 11.819], [0.083, 6.417, 8.092], [1.504, 10.312, 9.584], [8.781, 2.547, 8.053], [6.914, 8.064, 10.713], [2.346, 4.805, 12.015], [0.813, 8.235, 11.642], [9.408, 1.521, 18.933], [0.452, 0.403, 5.926], [9.409, 1.331, 12.101], [10.4, 6.648, 6.482], [6.131, 1.59, 6.606], [0.511, 4.568, 10.104], [8.403, 6.638, 13.96], [1.228, 3.154, 5.531], [0.792, 4.388, 11.706], [7.602, 1.926, 7.166], [0.953, 1.858, 6.492], [0.54, 7.044, 10.568], [5.069, 4.354, 5.975], [8.744, 5.866, 9.844], [5.292, 10.113, 10.656], [6.965, 2.34, 11.521], [2.431, 1.623, 7.101], [10.278, 2.245, 7.546], [0.567, 1.311, 11.984], [8.271, 1.494, 10.981], [3.51, 1.493, 8.294], [5.62, 2.829, 5.654], [5.017, 1.381, 7.76], [3.283, 7.334, 13.32], [6.572, 3.924, 11.42], [8.871, 6.285, 5.996], [3.788, 5.171, 11.44], [0.801, 1.023, 10.341], [7.275, 6.494, 6.337], [7.524, 4.762, 12.387], [8.772, 5.132, 13.451], [2.263, 4.556, 7.592], [8.531, 4.134, 7.921], [8.731, 2.238, 9.62], [10.399, 9.663, 6.858], [6.222, 5.468, 5.582], [3.064, 0.186, 9.103], [9.993, 8.894, 12.164], [7.186, 9.444, 6.918], [0.549, 6.582, 20.942], [4.056, 10.237, 24.66], [7.601, 1.493, 20.972], [9.444, 7.926, 20.552], [9.292, 2.591, 22.658], [7.552, 7.797, 24.614], [7.558, 10.24, 24.662], [5.803, 3.838, 24.242], [5.82, 2.959, 20.537], [7.555, 1.18, 23.137], [0.54, 1.399, 20.985], [2.141, 4.009, 18.725], [4.053, 2.544, 24.609], [0.429, 0.107, 19.198], [4.058, 6.425, 23.136], [9.305, 0.061, 22.848], [3.977, 3.889, 20.524], [4.052, 4.988, 24.668], [6.154, 9.671, 19.818], [2.298, 2.584, 22.657], [0.558, 4.984, 24.672], [9.3, 7.838, 22.657], [5.807, 0.062, 22.845], [7.594, 4.06, 20.723], [9.288, 4.216, 18.82], [0.709, 9.354, 17.682], [2.26, 2.709, 20.426], [7.516, 7.002, 20.868], [0.689, 6.034, 17.043], [5.808, 9.09, 24.234], [5.801, 2.588, 22.654], [4.043, 5.197, 18.836], [7.553, 4.989, 24.672], [9.326, 2.907, 20.497], [5.895, 4.213, 18.871], [0.548, 2.542, 24.613], [9.302, 3.839, 24.247], [5.61, 7.895, 20.499], [5.807, 5.309, 22.852], [3.74, 9.033, 20.003], [7.555, 6.428, 23.142], [4.025, 6.667, 21.073], [0.575, 3.929, 20.674], [2.309, 9.087, 24.235], [0.559, 6.422, 23.14], [7.579, 0.45, 19.17], [7.51, 5.677, 17.102], [2.314, 7.834, 22.65], [7.548, 2.546, 24.615], [4.062, 7.795, 24.608], [9.306, 5.312, 22.86], [2.301, 7.806, 20.605], [4.055, 1.176, 23.135], [0.521, 5.327, 19.015], [6.664, 8.9, 15.841], [8.971, 9.523, 19.492], [4.087, 1.39, 20.988], [0.563, 7.793, 24.606], [2.322, 1.075, 19.031], [2.306, 5.306, 22.85], [9.306, 9.091, 24.24], [0.75, 9.124, 20.552], [9.338, 6.763, 18.978], [0.556, 10.234, 24.665], [7.526, 5.497, 19.035], [4.286, 0.284, 19.15], [3.978, 5.101, 16.931], [2.303, 0.058, 22.846], [0.554, 1.174, 23.139], [2.304, 3.838, 24.242], [2.382, 6.658, 18.973], [5.808, 7.837, 22.65], [7.4, 3.04, 16.319], [1.793, 7.712, 12.801], [2.163, 7.829, 16.944], [4.792, 10.218, 17.302], [4.237, 0.449, 13.068], [4.182, 8.55, 13.787], [5.619, 6.735, 18.923], [5.559, 6.692, 15.568], [7.911, 8.572, 12.788], [5.818, 1.648, 19.008], [10.203, 5.203, 12.579], [5.81, 0.964, 15.145], [1.903, 4.389, 15.558], [9.017, 7.696, 16.438], [7.402, 0.467, 17.186], [4.185, 8.098, 9.671]]}, "structure_after_r2SCAN": {"cell_angstrom": [10.5, 10.5, 30.0], "elements": "O O O O O O Si O O O O Si O Si O O O O O O Si Si O O O Si O O Si Si O O Si O O O Si Si O O O Si O Si O Si O O O O O Si Si Si O O Si Si O Si O Si O Si O O O Si O O O Si O O O Hf O O O Hf Hf Hf O O O Hf Hf O O O O O O O O O O O Hf O O Hf O Hf O Hf O O Hf Hf O O Hf O O Hf Hf Hf O O O O O Hf Hf Hf O O O O O O Hf O O O Hf Hf O O Hf Hf O O Ba O Pb O Ba O O Ba Pb O O O Ba Ba O Ba", "tags": "1000110101101101010001000110101111010011010010111001100011011011001000101211222212112122121222211111122121122121211221122221211112122112111222121111111111111111", "positions_angstrom": [[8.713, 3.98, 14.448], [0.661, 9.747, 8.304], [6.392, 0.08, 6.039], [7.056, 6.276, 7.929], [7.877, 0.009, 10.534], [6.6, 4.39, 9.799], [3.548, 4.322, 8.551], [0.966, 2.786, 12.139], [1.014, 5.761, 5.681], [1.904, 9.031, 10.569], [3.307, 6.115, 14.351], [2.032, 4.522, 5.98], [4.072, 6.687, 11.879], [6.669, 9.53, 10.126], [0.21, 8.219, 6.186], [1.505, 0.392, 12.9], [8.786, 9.761, 7.029], [3.674, 5.363, 9.765], [6.623, 9.384, 8.453], [3.448, 2.837, 9.198], [7.683, 5.137, 8.86], [6.367, 10.262, 15.96], [4.848, 4.446, 7.581], [6.923, 8.059, 6.104], [3.56, 4.6, 5.328], [10.362, 5.913, 9.619], [4.947, 4.111, 11.779], [0.083, 6.417, 8.092], [1.527, 10.257, 9.585], [8.781, 2.547, 8.053], [6.871, 8.045, 10.682], [2.329, 4.785, 11.968], [0.877, 8.163, 11.587], [9.753, 1.469, 18.61], [0.452, 0.403, 5.926], [9.4, 1.342, 12.095], [10.4, 6.648, 6.482], [6.131, 1.59, 6.606], [0.512, 4.464, 10.037], [8.508, 6.623, 13.838], [1.228, 3.154, 5.531], [0.806, 4.281, 11.646], [7.602, 1.926, 7.166], [0.953, 1.858, 6.492], [0.66, 6.907, 10.57], [5.069, 4.354, 5.975], [8.768, 5.844, 9.838], [5.255, 10.096, 10.612], [6.96, 2.36, 11.508], [2.431, 1.623, 7.101], [10.278, 2.245, 7.546], [0.552, 1.225, 11.982], [8.256, 1.495, 10.981], [3.51, 1.493, 8.294], [5.62, 2.829, 5.654], [5.017, 1.381, 7.76], [3.32, 7.305, 13.29], [6.54, 3.932, 11.372], [8.871, 6.285, 5.996], [3.766, 5.171, 11.415], [0.783, 0.931, 10.347], [7.275, 6.494, 6.337], [7.463, 4.852, 12.279], [8.746, 5.092, 13.34], [2.263, 4.556, 7.592], [8.531, 4.134, 7.921], [8.731, 2.222, 9.615], [10.399, 9.663, 6.858], [6.222, 5.468, 5.582], [3.064, 0.186, 9.103], [10.022, 8.867, 11.919], [7.186, 9.444, 6.918], [0.922, 6.525, 20.639], [4.416, 10.174, 24.35], [7.947, 1.415, 20.646], [9.822, 7.897, 20.251], [9.652, 2.527, 22.348], [7.912, 7.734, 24.304], [7.918, 10.177, 24.352], [6.164, 3.775, 23.932], [6.212, 2.878, 20.248], [7.915, 1.116, 22.827], [0.893, 1.329, 20.669], [2.492, 3.938, 18.398], [4.414, 2.481, 24.299], [0.776, 0.055, 18.868], [4.418, 6.361, 22.826], [9.665, -0.003, 22.538], [4.343, 3.807, 20.196], [4.413, 4.924, 24.358], [6.517, 9.615, 19.489], [2.658, 2.521, 22.347], [0.919, 4.921, 24.362], [9.66, 7.775, 22.347], [6.167, -0.002, 22.535], [7.976, 3.986, 20.481], [9.652, 4.187, 18.57], [1.047, 9.326, 17.345], [2.618, 2.637, 20.113], [7.876, 6.946, 20.528], [1.045, 5.96, 16.779], [6.168, 9.026, 23.924], [6.161, 2.524, 22.344], [4.437, 5.098, 18.546], [7.914, 4.926, 24.362], [9.692, 2.839, 20.199], [6.314, 4.165, 18.631], [0.909, 2.479, 24.303], [9.662, 3.776, 23.937], [5.96, 7.838, 20.179], [6.167, 5.245, 22.542], [4.106, 8.971, 19.729], [7.915, 6.364, 22.832], [4.39, 6.596, 20.772], [0.954, 3.861, 20.38], [2.669, 9.023, 23.925], [0.919, 6.358, 22.83], [7.932, 0.395, 18.82], [7.841, 5.725, 16.883], [2.674, 7.77, 22.34], [7.908, 2.483, 24.305], [4.422, 7.732, 24.298], [9.667, 5.249, 22.55], [2.68, 7.723, 20.3], [4.415, 1.112, 22.825], [0.886, 5.286, 18.748], [6.943, 8.836, 15.468], [9.319, 9.468, 19.167], [4.451, 1.319, 20.68], [0.924, 7.729, 24.296], [2.678, 1.015, 18.716], [2.667, 5.243, 22.54], [9.666, 9.028, 23.93], [1.126, 9.048, 20.186], [9.744, 6.731, 18.69], [0.917, 10.17, 24.355], [7.932, 5.457, 18.784], [4.639, 0.211, 18.867], [4.506, 4.774, 16.649], [2.663, -0.005, 22.536], [0.914, 1.111, 22.829], [2.665, 3.775, 23.932], [2.788, 6.577, 18.662], [6.168, 7.774, 22.34], [7.194, 3.012, 16.151], [1.799, 7.695, 12.822], [2.508, 7.778, 16.628], [5.08, 10.1, 17.016], [4.211, 0.376, 12.96], [4.213, 8.529, 13.739], [5.906, 6.687, 18.604], [5.88, 6.599, 15.32], [7.975, 8.577, 12.737], [6.162, 1.6, 18.676], [10.173, 5.057, 12.479], [5.958, 0.864, 14.854], [2.28, 4.151, 15.548], [9.374, 7.698, 16.232], [7.658, 0.38, 16.843], [4.24, 8.044, 9.558]]}, "run_times": ["melt and quench of 2 cells with the learned potential PET-MAD, 64 runs (160 atoms): 2,989 to 5,808 s each on 4 vCPUs (AMD EPYC, Intel Xeon).", "r²SCAN relaxation, 128 runs (160 atoms): 133 to 1,210 s each on 16 vCPUs (AMD EPYC, Intel Xeon).", "HSE06 single point, 4 runs (160 atoms): 426 to 1,100 s each on 16 vCPUs (AMD EPYC, Intel Xeon)."]}